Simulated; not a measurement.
{"material": "amorphous Co₅₇B₃₄P₉", "nominal_atomic_percent": {"B": 34.0, "Co": 57.0, "P": 9.0}, "how_its_cells_were_made": "The learned potential PET-OMat-S 1.0 cooled 4 melts of about 100 atoms (starting temperature 2300 to 2500 K) at 62 to 68 K/ps, with its pressure corrected to DFT's, to 45% of their starting temperature, and then to 300 K in a few ps. VASP, in r²SCAN at one k-point, with collinear spin from a ferromagnetic start, then relaxed each glass's atoms and volume at 0 K. So fast a quench leaves more disorder than a real glass has, and the composition may really crystallise or unmix.", "cell": "Number 3 of 4. One cell's values scatter about the glass's.", "atoms_in_the_cell": {"B": 34, "Co": 57, "P": 9}, "structure": {"method": "A learned potential's quench, relaxed in r²SCAN by VASP.", "cubic_cell_side_angstrom": 9.651, "positions_angstrom": {"B": [[9.13, 1.66, 9.05], [8.79, 0.21, 6.25], [9.61, 8.95, 3.64], [4.26, 1.28, 2.24], [2.78, 0.58, 5.97], [8.1, 2.11, 2.47], [8.12, 6.25, 7.65], [7.94, 2.89, 4.15], [7.28, 2.44, 9.36], [6.65, 8.44, 0.89], [5.21, 3.84, 6.21], [6.29, 0.22, 4.15], [4.11, 5.09, 3.76], [1.51, 9.43, 1.18], [5.65, 1.05, 7.34], [3.98, 8.61, 8.94], [8.29, 4.87, 6.47], [1.16, 3.82, 4.91], [6.72, 7.29, 7.48], [5.65, 7.58, 6.14], [0.43, 2.6, 7.79], [6.06, 1.23, 9.04], [3.06, 8.78, 4.97], [3.44, 1.88, 0.8], [8.18, 8.25, 0.17], [3.87, 7.52, 5.93], [2.22, 9.54, 9.1], [1.37, 5.6, 5.19], [8.14, 6.13, 3.31], [4.88, 2.95, 4.69], [8.79, 8.26, 5.25], [7.43, 0.47, 2.59], [2.23, 2.65, 4.0], [0.99, 0.98, 3.93]], "Co": [[9.0, 2.95, 0.9], [5.15, 8.18, 4.32], [7.0, 9.03, 5.89], [3.08, 3.88, 0.15], [4.0, 2.18, 6.49], [3.95, 4.59, 7.57], [6.36, 1.8, 5.61], [4.89, 5.8, 5.5], [6.43, 5.21, 7.35], [3.8, 5.73, 1.91], [7.4, 6.56, 5.37], [6.08, 8.95, 8.53], [5.3, 2.27, 0.86], [8.8, 2.68, 5.99], [7.57, 0.63, 0.59], [7.53, 6.64, 1.34], [0.21, 2.79, 3.41], [2.97, 6.81, 4.19], [8.38, 3.62, 8.17], [7.62, 4.2, 2.62], [0.89, 4.33, 6.89], [9.09, 4.8, 4.61], [2.2, 7.5, 0.04], [0.1, 9.39, 9.55], [9.63, 6.59, 6.42], [4.01, 0.96, 8.65], [8.4, 0.85, 4.34], [0.99, 9.29, 5.37], [2.48, 6.26, 6.67], [5.0, 7.48, 0.59], [9.63, 5.36, 2.02], [4.67, 7.04, 7.78], [4.65, 9.46, 6.28], [7.63, 8.18, 3.48], [1.91, 4.73, 3.26], [3.17, 4.09, 5.22], [1.58, 1.81, 9.53], [6.04, 6.11, 3.28], [6.72, 4.24, 4.98], [9.64, 7.89, 1.76], [5.64, 9.47, 2.26], [2.74, 8.73, 7.32], [6.19, 2.14, 3.2], [7.7, 1.16, 7.66], [0.32, 7.01, 4.0], [6.59, 4.31, 0.2], [1.53, 2.11, 5.81], [1.97, 8.84, 3.14], [9.5, 6.72, 9.21], [0.57, 0.64, 7.5], [2.19, 1.5, 2.37], [5.86, 2.94, 7.95], [8.42, 8.35, 7.71], [3.44, 9.43, 1.1], [4.07, 1.02, 4.23], [3.88, 3.2, 2.88], [9.54, 0.67, 2.15]], "P": [[1.9, 5.45, 8.64], [8.55, 4.98, 0.18], [2.48, 2.92, 7.84], [4.11, 7.85, 2.49], [1.42, 3.46, 1.51], [5.56, 4.26, 2.07], [0.92, 7.97, 7.79], [1.76, 6.67, 2.16], [4.79, 5.43, 9.45]]}}, "density": {"method": "The volume that VASP's r²SCAN gave after the learned potential's quench.", "known_error": "Against 31 measured amorphous metals it was 3% high on average, and its root-mean-square error in a change was 9%.", "g_per_cm3": 7.4}}